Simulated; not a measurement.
{"formula": "Rh2VIn", "space_group": "P4/mmm", "property": "plasma frequency and Fermi velocity", "method": {"name": "r²SCAN", "program": "The DFT code and BoltzTraP2 26.3.1", "known_error": "In our tests on 28 metals, its plasma frequencies missed the measured ones by 13% in the median and were mostly too high, most of all in the magnets Fe and FeSn, at 1.7 and 2.6 times the measured."}, "notes": ["BoltzTraP2 interpolated the bands from 1008 irreducible k-points. The sums over the Fermi surface are at 300 K, without spin–orbit coupling, averaged over magnetic domains. The plasma frequency is Drude's, unscreened. All electrons are taken to have one mean free path λ, which isn't calculated. Correlations that make electrons heavier are left out.", "These are the figures of the magnetic order that is given, and can change much with that order.", "The remaining notes are on the crystal's structure and ground state.", "r²SCAN can give a metal moments that are too large, or that the real one lacks, and can choose the wrong order."], "caution": "The crystal's structure or ground state is in some doubt; see the notes after the results.", "structure": {"cell": {"a": 2.909, "c": 7.116}, "sites": [["Rh", "2g", 0, 0, 0.2244], ["V", "1c", 0.5, 0.5, 0], ["In", "1d", 0.5, 0.5, 0.5]], "relaxed_in": "r²SCAN", "starting_structure": "a calculated one from the Alexandria database"}, "values": {"plasma_frequency_eV": 3.74, "rms_fermi_velocity_1e5_m_per_s": 4.04, "resistivity_times_mean_free_path_1e-16_ohm_m2": 15.2, "lowest_plasma_frequency_eV": 2.83, "highest_plasma_frequency_eV": 5.09, "resistivity_times_mean_free_path_along_best_axis_1e-16_ohm_m2": 8.8, "resistivity_times_mean_free_path_along_worst_axis_1e-16_ohm_m2": 24.1}, "ground_state": {"method": "r²SCAN", "program": "dft", "energy_above_hull_meV_per_atom": 20, "magnetic_order": "antiferromagnetic"}, "notes_on_the_results": {"notes": ["The plasma frequency is 2.83 eV in the ab plane and 5.09 along c, with a root mean square of 3.74. On their own k-mesh, these sums have 0.49 states per eV and atom at the Fermi level.", "The resistivity times λ is 24.1 × 10⁻¹⁶ Ω m² in the ab plane and 8.80 along c, with a harmonic mean of 15.2.", "The remaining notes are on the crystal's structure and ground state.", "In its magnetic order, a distortion shifts atoms by up to 0.09 Å, which is averaged out in the structure that is given."]}, "run_times": {"this_property": ["r²SCAN single point with band energies, 10 runs (16 atoms, 864 k-points, spin-polarised): from 75 s (bands at 162 k-points) to 2.3 min (bands at 336 k-points) on 16 vCPUs (AMD EPYC), summing to 17 min.", "BoltzTraP2, band interpolation and Boltzmann transport, 4 runs (16 atoms, 28 bands): from 5 s (66 irreducible k-points) to 16 s (1,008 irreducible k-points) on 4 vCPUs (AMD EPYC), summing to 35 s.", "Together these used 4.5 vCPU-hours."]}}